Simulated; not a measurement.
{"formula": "Fe2SnCl8", "space_group": "C2/m", "property": "electric field gradients and quadrupole couplings", "method": {"name": "r²SCAN+U+rVV10 (U = 2.5 eV on Fe)", "program": "dft", "known_error": "In our tests on 74 crystals, none a known magnet or with a U, 83 quadrupole couplings lay typically 10% from the measured ones, but small ones can be far off, and in four salts with nearly degenerate d orbitals Fe's Mössbauer splittings were mostly 1.6 to 3 times too large."}, "notes": ["The gradients are for atoms at rest. Vzz is the tensor's principal value of largest size. A coupling is the size of eQVzz/h, for the isotope's tabulated quadrupole moment Q (Stone, IAEA, INDC(NDS)-0833, 2021). A site's number counts its element's sites in the structure's order.", "Spin–orbit coupling is left out, which can move the gradients at and beside Sn. In our tests it moved some heavy elements' by next to nothing, and Bi's in Bi₂Se₃ by over half.", "The gradients are those of the magnetic state, whose order, uneven filling of the orbitals or slight distortion can give a site a gradient or an asymmetry that the structure's symmetry forbids. Where it makes a site's atoms differ, the largest is given. An NQR line leaves out the hyperfine field of that order, which would split it.", "The remaining notes are on the crystal's structure and ground state.", "A non-collinear magnetic order, of which none was calculated, may be lower.", "In our tests on five chlorides and bromides, the gap in r²SCAN with a U was up to 1.5 eV too narrow.", "r²SCAN+U+rVV10 can choose the wrong magnetic order, or give one to a crystal that really has none."], "caution": "Some of these results are doubtful; see the notes after them.", "values": {"sites": {"Fe": {"Vzz_1e21_V_per_m2": -4.76, "asymmetry": 0.25}, "Sn": {"Vzz_1e21_V_per_m2": -3.9, "asymmetry": 0.93}, "Cl1": {"Vzz_1e21_V_per_m2": 12.2, "asymmetry": 0.23, "Vzz_axis": "at 15° to its shortest bond (to Fe)", "isotope": "35Cl", "quadrupole_coupling_size_MHz": 24.2, "highest_NQR_line_MHz": 12.2}, "Cl2": {"Vzz_1e21_V_per_m2": 9.83, "asymmetry": 0.09, "Vzz_axis": "towards a neighbouring Fe", "isotope": "35Cl", "quadrupole_coupling_size_MHz": 19.4, "highest_NQR_line_MHz": 9.72}, "Cl3": {"Vzz_1e21_V_per_m2": -8.56, "asymmetry": 0.76, "Vzz_axis": "at 88° to its shortest bond (to Fe)", "isotope": "35Cl", "quadrupole_coupling_size_MHz": 16.9, "highest_NQR_line_MHz": 9.23}}}, "structure": {"cell": {"a": 12.748, "b": 7.377, "c": 6.671, "beta": 101.9}, "sites": [["Fe", "4i", 0.1995, 0, 0.666], ["Sn", "2a", 0, 0, 0], ["Cl", "4i", 0.1771, 0, 0.3249], ["Cl", "4i", 0.3708, 0, 0.781], ["Cl", "8j", 0.1115, 0.2301, 0.7736]], "relaxed_in": "r²SCAN+U+rVV10 (U = 2.5 eV on Fe)", "starting_structure": "a calculated one from the Alexandria database"}, "ground_state": {"method": "r²SCAN+U+rVV10", "program": "dft", "energy_above_hull_meV_per_atom": 145, "magnetic_order": "antiferromagnetic"}, "notes_on_the_results": {"notes": ["By Löwdin's projections, Cl1's p orbital along the axis of Vzz holds 1.70 electrons, and the two across it 1.90 each on average; Cl2's p orbital along the axis of Vzz holds 1.73 electrons, and the two across it 1.89 each on average; Cl3's p orbital along the axis of Vzz holds 1.92 electrons, and the two across it 1.77 each on average. These counts move charge from anions to cations, so they compare only between sites with like neighbours, and to about 0.03 electron. In our tests an imbalance of under 0.2 electron followed the gradient poorly.", "Where the asymmetry is near 1, Vzz's sign and axis say little.", "The remaining notes are on the crystal's structure and ground state.", "The crystal's relaxation moved far from the starting structure."]}, "run_times": {"this_property": ["r²SCAN+U+rVV10 single point with electric field gradients (11 atoms, 135 k-points, spin-polarised): 54 s on 16 vCPUs (Intel Xeon).", "r²SCAN+U+rVV10 single point (11 atoms, 135 k-points, spin-polarised): 53 s on 16 vCPUs (Intel Xeon).", "Together these used 29 vCPU-minutes."]}}